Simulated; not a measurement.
{"formula": "In2Se3", "space_group": "Imm2", "property": "point defect", "of": {"defect": "Zn on In's site"}, "method": {"name": "HSE06 supercell at one k-point, with the atoms held where r²SCAN+rVV10 left them after a search in PBEsol, and corrected for its size", "program": "VASP 6.6.1, with our DFT code for the band gap and the permittivities, and pydefect 0.10.1 for the correction", "known_error": "Only two deep acceptors' levels were checked, which were 0.06 and 0.13 eV deeper than measured; it binds localised holes less deeply than our study in r²SCAN, by up to 2 eV in the widest gaps."}, "notes": ["Charges from +1 to −1 were calculated, in a supercell of 50 atoms whose images lie 12.3 Å apart. There, at one mean-value k-point, away from Γ, VASP relaxed eight defect structures with PBEsol, and then, with r²SCAN+rVV10, the best at each charge that the defect held. A relaxation stops, often at its first step in the second functional, once it is predicted to gain under 4 meV more in the first or 8 meV in the second, and that gain is counted. One that runs out of steps may have up to 50 meV left. The size correction (after Kumagai and Oba) uses a static permittivity of 9.5 to 16.2 by axis.", "Only the nearest neighbours are listed, so longer bonds may be left out."], "caution": "The crystal's structure or ground state is in some doubt; see the notes after the results.", "values": {"host_band_gap_eV": 1.13, "stable_charges": [0, -1], "further_charges_may_be_stable": true, "transition_levels": [{"charges": "0/-1", "above_valence_band_eV": 0.37, "below_conduction_band_eV": 0.76}]}, "structure": {"cell": {"a": 4.084, "b": 12.31, "c": 5.777}, "sites": [["In", "4d", 0, 0.1584, 0], ["Se", "2a", 0, 0, 0.2767], ["Se", "4d", 0, 0.3473, 0.2102]], "relaxed_in": "r²SCAN+rVV10", "starting_structure": "a guess, made by putting other elements into another crystal's structure, and relaxing or resizing it with learned potentials"}, "ground_state": {"method": "r²SCAN+rVV10", "program": "our DFT code", "energy_above_hull_meV_per_atom": 14, "magnetic_order": "none"}, "notes_on_the_results": {"notes": ["VASP then ran HSE06 on three of the defect's structures and on the perfect cell, with the atoms held. Those are the states that were stable in r²SCAN or might become so, and the hybrid hasn't tested any other charge. The valence-band top is the perfect cell's highest level, moved by r²SCAN's step from its k-point to the true top, and the gap of 1.1 eV is HSE06's by our DFT code.", "As the Fermi level rises through the gap, the defect's charge goes from 0 to −1. (0/−1) lies 0.37 eV above the valence-band top and 0.76 eV below the conduction-band bottom. No positive state was found to be stable in the gap (but no starting structure put a second hole into the first one's distortion).", "Counting from the valence-band top, the study from r²SCAN+rVV10's energies, in the same gap, has (0/−1) at 0.52 eV. That study's energy at a charge of 0 isn't plain r²SCAN's, whose self-interaction tends to spread a carrier. The trapped hole's energy is taken from its orbital, as calculated in the same structure without that carrier.", "At a charge of −1, it has 4 Se at 2.35 to 2.50 Å, where In had 4 Se at 2.52 to 2.64 Å. At a charge of 0, with one unpaired electron and 80% of the atoms' spin on two Se, it has 4 Se at 2.43 to 2.49 Å, where In had 4 Se at 2.52 to 2.64 Å.", "With self-interaction taken out, the study in r²SCAN traps a hole 0.52 eV from the valence-band top, at a charge of 0. Methods can differ by half an eV or more on such a carrier, even on one structure.", "The remaining notes are on the crystal's structure and ground state.", "The crystal lies 14 meV per atom above another structure of this formula, one built by analogy with a form of In₂S₃, in space group I4_1/amd.", "Another structure of this formula, a measured one (COD 2106380) in space group P6_1, lies 10 meV per atom below the crystal.", "At its size, the gap in r²SCAN+rVV10 is typically 20 to 40% too narrow, by our tests, and can be under half the real one."]}, "run_times": {"this_property": ["Our DFT code, r²SCAN single point, 2 runs (5 atoms): 4 s (64 k-points) and 12 s (243 k-points) on 4 vCPUs.", "Our DFT code, r²SCAN single point with band energies, 2 runs (5 atoms, 144 k-points): 8 s (bands at 8 k-points) and 21 s (bands at 163 k-points) on 4 vCPUs.", "Our DFT code, HSE06 single point with band energies (5 atoms, 135 k-points, bands at 1 k-point): 65 s on 16 vCPUs (Intel Xeon).", "Our DFT code, r²SCAN single point with band energies (5 atoms, 135 k-points, bands at 4 k-points): 9 s on 4 vCPUs (Intel Xeon).", "Our DFT code, r²SCAN DFPT Γ-point phonons, permittivity and Born charges with their ground state (5 atoms, 243 k-points, further k-points of its own for the field's response): 67 s on 16 vCPUs (Intel Xeon).", "pydefect, finite-size charge corrections, 12 runs: 2 to 4 s each on 4 vCPUs (Intel Xeon), summing to 30 s.", "Its runs, timed or not, include those on the perfect crystal, and the semilocal search for the defect's structures."]}}